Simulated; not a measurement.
{"formula": "LaIn(PO4)2", "space_group": "P-3", "property": "electric field gradients and quadrupole couplings", "method": {"name": "r²SCAN", "program": "dft", "known_error": "In our tests on 74 crystals, 83 quadrupole couplings of various elements lay typically 10% from the measured ones, and within 25% four times in five, though small ones can be far off."}, "notes": ["The gradients are for atoms at rest. Vzz is the tensor's principal value of largest size. A coupling is the size of eQVzz/h, for the isotope's tabulated quadrupole moment Q (Stone, IAEA, INDC(NDS)-0833, 2021). A site's number counts its element's sites in the structure's order.", "Spin–orbit coupling is left out, which can move the gradients at and beside In. In our tests it moved some heavy elements' by next to nothing, and Bi's in Bi₂Se₃ by over half.", "The remaining notes are on the crystal's structure and ground state.", "The gap in r²SCAN is typically 20 to 30% too narrow, by our tests."], "structure": {"cell": {"a": 5.008, "c": 7.201}, "sites": [["La", "1a", 0, 0, 0], ["In", "1b", 0, 0, 0.5], ["P", "2d", "1/3", "2/3", 0.2328], ["O", "2d", "1/3", "2/3", 0.0204], ["O", "6g", 0.0872, 0.3438, 0.2981]], "relaxed_in": "r²SCAN", "starting_structure": "a calculated one from the Alexandria database"}, "values": {"sites": {"La": {"Vzz_1e21_V_per_m2": -12.3, "asymmetry": 0.0, "isotope": "139La", "quadrupole_coupling_size_MHz": 61.5, "highest_NQR_line_MHz": 13.2}, "In": {"Vzz_1e21_V_per_m2": -7.84, "asymmetry": 0.0, "Vzz_axis": "along c", "isotope": "115In", "quadrupole_coupling_size_MHz": 146, "highest_NQR_line_MHz": 24.4}, "P": {"Vzz_1e21_V_per_m2": -1.17, "asymmetry": 0.0}, "O1": {"Vzz_1e21_V_per_m2": 6.41, "asymmetry": 0.0, "isotope": "17O", "quadrupole_coupling_size_MHz": 3.97, "highest_NQR_line_MHz": 1.19}, "O2": {"Vzz_1e21_V_per_m2": 8.94, "asymmetry": 0.46, "isotope": "17O", "quadrupole_coupling_size_MHz": 5.54, "highest_NQR_line_MHz": 1.6}}}, "ground_state": {"method": "r²SCAN", "program": "dft", "energy_above_hull_meV_per_atom": 57, "magnetic_order": "none"}, "notes_on_the_results": {"notes": ["By Löwdin's projections, In's p orbital along the axis of Vzz holds 0.42 electrons, and the two across it 0.35 each on average. These counts move charge from anions to cations, so they compare only between sites with like neighbours, and to about 0.03 electron. In our tests an imbalance of under 0.2 electron followed the gradient poorly."]}, "run_times": {"this_property": ["r²SCAN single point with electric field gradients (12 atoms, 288 k-points): 12 s on 4 vCPUs (AMD EPYC).", "r²SCAN single point (12 atoms, 288 k-points): 13 s on 4 vCPUs (AMD EPYC).", "Together these used 1.7 vCPU-minutes."]}}